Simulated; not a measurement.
{"formula": "SrNi10P6", "space_group": "Pnma", "property": "relaxed structure and formation energy", "method": {"name": "r²SCAN", "program": "dft", "known_error": "On compounds other than oxides and halides in our tests, it missed measured formation enthalpies by 0.06 eV per atom and volumes by 1.6% on average. Its competing phases and elements may have used any of our builds. Put on one zero, their energies agreed within 0.13 meV per atom in nine of ten, but about one magnetic run in fifty ended in another state."}, "notes": ["A learned potential took the relaxation's first steps, and DFT finished it. No distortion of lower symmetry was looked for, except any that an order of spins or orbitals brings, so the crystal may be unstable against one.", "The hull is built from a list of measured and predicted phases of these elements, in the same method. Most of those were relaxed by a learned potential and then loosely by DFT, which in a few left the potential's cell as it was.", "In our tests the cohesive energies of 22 transition metals missed by 0.4 eV per atom on average, and a compound carries its elements' errors in proportion.", "The states at the Fermi level are averaged over about 0.1 eV.", "A label such as Ni1 counts that element's sites, in the structure's order.", "The formation energy is relative to fcc Sr (ferromagnetic in r²SCAN, unlike the real metal; the moments lower that metal by about 8 meV per Sr atom), ferromagnetic fcc Ni and black P (measured enthalpies usually start from red P or else from white P, which lies higher)."], "values": {"formation_energy_eV_per_atom": -0.673, "energy_above_hull_meV_per_atom": 3, "cohesive_energy_eV_per_atom": 4.71, "band_gap_eV": 0.0, "states_at_fermi_level_per_eV_per_atom": 0.49, "unenhanced_sommerfeld_coefficient_mJ_per_K2_per_mol_of_atoms": 1.15, "density_g_per_cm3": 6.47, "volume_Å3_per_atom": 12.98, "magnetic_order": "none", "dimensions_of_bonding": 3, "is_polar": false, "nearest_neighbours_Å": {"Ni–P": 2.16, "Sr–P": 3.15}, "neighbours": {"Sr": "12 P at 3.15 to 3.70 Å and 11 Ni at 3.34 to 3.61 Å [SrP₁₂ icosahedron]", "Ni1": "4 P (3 at 2.24 and 1 at 2.45 Å) and 6 Ni (2 at 2.49, 2 at 2.64 and 2 at 2.70 Å)", "Ni2 and Ni3": "4 P at 2.16 to 2.30 Å and 3 Ni at 2.49 to 2.57 Å [NiP₄ tetrahedron, angles 91 to 116°]", "Ni4": "4 P (2 at 2.32, 1 at 2.37 and 1 at 2.52 Å) and 8 Ni at 2.54 to 2.86 Å [1 more P at 3.14 Å]", "Ni5": "4 P at 2.20 to 2.31 Å and 6 Ni at 2.46 to 2.65 Å [NiP₄ tetrahedron, angles 101 to 117°]", "Ni6": "4 P at 2.17 to 2.35 Å and 7 Ni at 2.45 to 2.86 Å [NiP₄ tetrahedron, angles 105 to 115°]", "Ni7": "4 P at 2.24 to 2.36 Å and 4 Ni at 2.45 to 2.70 Å", "P1 and P4": "8 Ni at 2.17 to 2.52 Å and 1 Sr at 3.35 to 3.39 Å", "P2": "6 Ni at 2.16 to 2.30 Å and 1 Sr at 3.55 Å", "P3": "6 Ni at 2.16 to 2.31 Å and 3 Sr (1 at 3.52 and 2 at 3.68 Å)", "P5": "6 Ni at 2.18 to 2.32 Å and 2 Sr at 3.15 and 3.19 Å"}, "lowest_mixture_of_other_formulas": [{"formula": "SrNi9P5", "space_group": "P6_3/mmc", "share_of_atoms": 0.882, "formation_energy_eV_per_atom": -0.701, "structure_is_from": "the Materials Project"}, {"formula": "Ni5P4", "space_group": "P6_3mc", "share_of_atoms": 0.088, "formation_energy_eV_per_atom": -0.504, "structure_is_from": "the Materials Project"}, {"formula": "NiP2", "space_group": "Pnnm", "share_of_atoms": 0.029, "formation_energy_eV_per_atom": -0.436, "structure_is_by_analogy": true}], "energy_above_that_mixture_meV_per_atom": 3}, "measured": ["Measured at an unlisted temperature: a = 15.993 Å, b = 6.473 Å and c = 8.735 Å (Keimes et al., Zeitschrift für anorganische und allgemeine Chemie 626, 1653, 2000; COD 1526573). The relaxed volume is 2.4% smaller. In the measured cell, the relaxed fractional coordinates put every atom within 0.05 Å of its measured place.", "Measured: volume 13.30 Å³/atom (diffraction)."], "structure": {"cell": {"a": 15.918, "b": 6.401, "c": 8.663}, "sites": [["Sr", "4c", 0.2491, 0.25, 0.0185], ["Ni", "4c", 0.0524, 0.25, 0.2248], ["Ni", "4c", 0.2052, 0.25, 0.3951], ["Ni", "4c", 0.2924, 0.25, 0.6342], ["Ni", "4c", 0.4615, 0.25, 0.808], ["Ni", "8d", 0.0753, 0.5513, 0.0478], ["Ni", "8d", 0.0769, 0.05, 0.4869], ["Ni", "8d", 0.0841, 0.5007, 0.7671], ["P", "4c", 0.0426, 0.25, 0.9425], ["P", "4c", 0.1568, 0.25, 0.6457], ["P", "4c", 0.3408, 0.25, 0.3876], ["P", "4c", 0.4592, 0.25, 0.082], ["P", "8d", 0.1447, 0.5081, 0.2683]], "relaxed_in": "r²SCAN", "before_relaxation": {"source": "a measured one from the Crystallography Open Database", "space_group": "Pnma", "cell": {"a": 15.993, "b": 6.473, "c": 8.735}, "sites": [["Sr", "4c", 0.2494, 0.25, 0.016], ["Ni", "4c", 0.0508, 0.25, 0.2201], ["Ni", "4c", 0.2056, 0.25, 0.3942], ["Ni", "4c", 0.2924, 0.25, 0.6323], ["Ni", "4c", 0.4613, 0.25, 0.8061], ["Ni", "8d", 0.0751, 0.551, 0.0464], ["Ni", "8d", 0.0771, 0.0518, 0.4847], ["Ni", "8d", 0.0832, 0.5023, 0.7647], ["P", "4c", 0.0435, 0.25, 0.9445], ["P", "4c", 0.1569, 0.25, 0.6456], ["P", "4c", 0.3414, 0.25, 0.3848], ["P", "4c", 0.458, 0.25, 0.0835], ["P", "8d", 0.1455, 0.5061, 0.2674]]}}, "notes_on_the_results": {"notes": ["Through its 12 P, Sr shares faces with 4 Sr and 16 Ni, edges with 2 Sr, and corners with 28 Ni. Through its 4 P, each Ni shares faces with 1 to 3 Sr, edges with 4 to 6 Ni, and corners with 1 to 4 Sr and 12 to 16 Ni (Ni–P–Ni 65 to 153°).", "Another structure of this formula, one from the Materials Project in space group Cmce, lies 1 meV per atom above the crystal, which counts as a tie, and has nearly the same volume.", "The relaxed crystal is itself among the listed phases, one from the Materials Project, and the Materials Project or the COD lists a sample in its space group.", "No lower state came from starting with parallel or opposed spins."]}, "run_times": {"relaxation_and_ground_state": ["The learned potential PET-OMat, first guess at the structure, which DFT may not use (68 atoms): 11 s on 4 vCPUs (AMD EPYC).", "r²SCAN single point, 8 runs (68 atoms, spin-polarised): from 1.9 min to 11 min (both of those: 40 k-points, light settings) on 4 vCPUs, summing to 32 min.", "r²SCAN single point, 5 runs: from 50 s (68 atoms, 40 k-points, spin-polarised, light settings) to 4.9 min (136 atoms, 20 k-points, spin-polarised, light settings) on 16 vCPUs (AMD EPYC), summing to 8.4 min.", "r²SCAN single point, 3 runs (68 atoms, 40 k-points, spin-polarised, light settings): 5 to 6 s each on one H100 GPU, summing to 16 s.", "r²SCAN relaxation (68 atoms, 48 k-points, 5 steps): 2.0 min on 16 vCPUs (AMD EPYC).", "r²SCAN single point with band energies (68 atoms, 60 k-points, bands at 84 k-points): 7 s on one H100 GPU.", "Together these used 4.9 vCPU-hours and 23 s of an H100."]}}